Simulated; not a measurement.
{"formula": "KTl3Ce2Se6", "space_group": "C2/m", "property": "relaxed structure and formation energy", "method": {"name": "r²SCAN+rVV10", "program": "our DFT code", "known_error": "On compounds with a large volume per atom in our tests, it missed measured formation enthalpies by 0.06 eV per atom and volumes by 1.7% on average. Its competing phases and elements may have used any of our builds. Put on one zero, their energies agreed within 0.13 meV per atom in nine of ten, but about one magnetic run in fifty ended in another state."}, "notes": ["A learned potential took the relaxation's first steps, and DFT finished it. No distortion of lower symmetry was looked for, except any that an order of spins or orbitals brings, so the crystal may be unstable against one.", "The values with spin–orbit coupling rest on a further run, with no atom moved. All the others leave it out. In our tests on six compounds, our DFT code and VASP differed by 0.01 eV per atom on average in the coupling's effect on the formation energy.", "The hull is built from a list of measured and predicted phases of these elements, in the same method. Most of those were relaxed by a learned potential and then loosely by DFT, which in a few left the potential's cell as it was.", "Without spin–orbit coupling, which lowers free atoms of Tl, Pb, Bi and Po, the cohesive energy is too high.", "A label such as Tl1 counts that element's sites, in the structure's order.", "The formation energy is relative to bcc K, hcp Tl, fcc Ce and trigonal Se.", "Our list of phases has no other structure of this formula, so none was compared.", "r²SCAN leaves the 4f electron of trivalent Ce at the Fermi level, which can make an insulator a metal. A partly filled 4f shell has several states in r²SCAN, and a calculation can end in one that is up to 0.1 eV per atom above the lowest.", "Its two gaps alone don't show whether spin–orbit coupling has inverted the bands.", "With spin–orbit coupling a gap in r²SCAN+rVV10 is usually too narrow, unless the bands are inverted, so it needn't be nearer the real one than the gap without."], "caution": "Some of these results are doubtful; see the notes after them.", "structure": {"cell": {"a": 19.525, "b": 4.299, "c": 9.052, "beta": 105.04}, "sites": [["K", "2a", 0, 0, 0], ["Tl", "2c", 0, 0, 0.5], ["Tl", "4i", 0.3446, 0, 0.1736], ["Ce", "4i", 0.3309, 0, 0.6727], ["Se", "4i", 0.1775, 0, 0.1205], ["Se", "4i", 0.1762, 0, 0.5535], ["Se", "4i", 0.4731, 0, 0.7317]], "relaxed_in": "r²SCAN+rVV10", "before_relaxation": {"source": "a calculated one from the Alexandria database", "space_group": "C2/m", "cell": {"a": 19.848, "b": 4.355, "c": 9.194, "beta": 104.87}, "sites": [["K", "2a", 0, 0, 0], ["Tl", "2c", 0, 0, 0.5], ["Tl", "4i", 0.3414, 0, 0.171], ["Ce", "4i", 0.3307, 0, 0.6698], ["Se", "4i", 0.1774, 0, 0.1261], ["Se", "4i", 0.1774, 0, 0.5534], ["Se", "4i", 0.4714, 0, 0.7298]]}}, "values": {"formation_energy_eV_per_atom": -1.281, "energy_above_hull_meV_per_atom": 55, "cohesive_energy_eV_per_atom": 4.02, "band_gap_eV": 0.34, "gap_is_direct": false, "least_direct_gap_eV": 0.39, "density_g_per_cm3": 6.36, "volume_Å3_per_atom": 30.57, "magnetic_order": "none", "formation_energy_with_spin_orbit_eV_per_atom": -1.25, "band_gap_with_spin_orbit_eV": 0.21, "least_direct_gap_with_spin_orbit_eV": 0.31, "dimensions_of_bonding": 3, "is_polar": false, "nearest_neighbours_Å": {"Ce–Se": 2.69, "Tl–Se": 3.14, "K–Se": 3.18}, "neighbours": {"K": "6 Se (4 at 3.18 and 2 at 3.35 Å) [KSe₆ octahedron, angles 78 to 102°]", "Tl1": "6 Se (4 at 3.14 and 2 at 3.35 Å) [TlSe₆ octahedron, angles 76 to 104°]", "Tl2": "6 Se at 3.17 to 3.44 Å [TlSe₆ octahedron, angles 78 to 99°]", "Ce": "6 Se at 2.69 to 2.95 Å [CeSe₆ octahedron, angles 83 to 96°]", "Se1": "2 Ce at 2.88 Å (96° apart), 3 Tl (1 at 3.17 and 2 at 3.36 Å) and 1 K at 3.35 Å", "Se2": "3 Ce (1 at 2.93 and 2 at 2.95 Å) and 3 Tl (1 at 3.35 and 2 at 3.38 Å)", "Se3": "1 Ce at 2.69 Å, 3 Tl (2 at 3.14 and 1 at 3.44 Å) and 2 K at 3.18 Å"}, "lowest_mixture_of_other_formulas": [{"formula": "Tl4CeSe4", "space_group": "C2/m", "share_of_atoms": 0.562, "formation_energy_eV_per_atom": -0.947, "structure_is_from": "Alexandria"}, {"formula": "KCeSe2", "space_group": "R-3m", "share_of_atoms": 0.25, "formation_energy_eV_per_atom": -2.028, "structure_is_by_analogy": true}, {"formula": "KCe2Se6", "space_group": "Immm", "share_of_atoms": 0.188, "formation_energy_eV_per_atom": -1.58, "structure_is_by_analogy": true}], "energy_above_that_mixture_meV_per_atom": 55}, "notes_on_the_results": {"notes": ["With a gap as narrow as this crystal's, r²SCAN+rVV10 can put the wrong valley lowest, as it does in Ge.", "Through its 6 Se, Tl1 shares edges with 6 Tl and 4 Ce, and corners with 2 Ce. Through its 6 Se, Tl2 shares edges with 6 Tl and 4 Ce, and corners with 5 Ce. Through its 6 Se, Ce shares edges with 6 Tl and 4 Ce, and corners with 6 Tl. That count leaves out K.", "No lower state came from starting with parallel or opposed spins.", "The band gap is indirect, from the zone-boundary point k = (0, 0, 0.5) to the zone-boundary point k = (0.5, 0.5, 0). The least direct gap lies at the zone-boundary point k = (0, 0, 0.5). Here k is in the reciprocal axes of the conventional cell.", "In r²SCAN+rVV10, a gap as narrow as this crystal's is often half the real one, or less.", "Its Ce comes out tetravalent, with no moment, which is doubtful in a compound without N, O, F or Cl: in our tests Ce was trivalent in all 30 such compounds that had a gap and a measured structure, though most of their formulas ask for that. So the real crystal, if it exists, may have moments on Ce, and then a narrower gap or none, whatever the method's usual error."]}, "run_times": {"relaxation_and_ground_state": ["The learned potential PET-MAD, first guess at the structure, which DFT may not use (12 atoms): 6 s on 4 vCPUs (AMD EPYC).", "Our DFT code, r²SCAN+rVV10 single point, 7 runs (12 atoms): from 18 s (48 k-points, light settings) to 39 s (36 k-points, spin-polarised, light settings) on 4 vCPUs (Intel Xeon), summing to 3.1 min.", "Our DFT code, r²SCAN+rVV10 single point, 7 runs: from 9 s to 23 s (both of those: 24 atoms, 18 k-points, spin-polarised, light settings) on 16 vCPUs (Intel Xeon), summing to 1.9 min.", "Our DFT code, r²SCAN+rVV10 relaxation, 2 runs (12 atoms): 13 s (108 k-points, 2 steps) and 28 s (60 k-points, 9 steps) on 16 vCPUs (Intel Xeon).", "Our DFT code, r²SCAN+rVV10 single point with band energies, 2 runs (12 atoms, 80 k-points): 22 s (bands at 147 k-points) and 22 s (bands at 56 k-points) on 16 vCPUs (Intel Xeon).", "Our DFT code, r²SCAN+rVV10+SOC single point with band energies, 2 runs (12 atoms, 36 k-points): 24 s (with a search for the band edges over many further k-points) and 31 s (bands at 12 k-points) on 16 vCPUs (Intel Xeon).", "Together these used 80 vCPU-minutes."]}}